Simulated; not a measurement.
{"formula": "LiSc(BH4)4", "space_group": "Ccc2", "property": "relaxed structure and formation energy", "method": {"name": "r²SCAN", "program": "dft", "known_error": "On compounds other than oxides and halides in our tests, it missed measured formation enthalpies by 0.06 eV per atom and volumes by 1.6% on average. Its competing phases and elements may have used any of our builds. Put on one zero, their energies agreed within 0.13 meV per atom in nine of ten, but about one magnetic run in fifty ended in another state."}, "notes": ["The hull is built from a list of measured and predicted phases of these elements, in the same method. Most of those were relaxed by a learned potential and then loosely by DFT, which in a few left the potential's cell as it was.", "In our tests the cohesive energies of 22 transition metals missed by 0.4 eV per atom on average, and a compound carries its elements' errors in proportion.", "The formation energy leaves out zero-point energy, which matters with so much hydrogen.", "A label such as B1 counts that element's sites, in the structure's order.", "The formation energy is relative to bcc Li, hcp Sc (ferromagnetic in r²SCAN, unlike the real metal; the moments lower that metal by about 40 meV per Sc atom), α-rhombohedral B and H₂ molecules.", "The gap in r²SCAN is typically 20 to 30% too narrow, by our tests."], "structure": {"cell": {"a": 7.929, "b": 8.878, "c": 11.776}, "sites": [["Li", "4a", 0, 0, -0.0188], ["Sc", "4b", 0, 0.5, 0.21], ["B", "8d", -0.0126, 0.2806, 0.3071], ["B", "8d", 0.2537, 0.4778, 0.0856], ["H", "8d", 0.0224, 0.1654, 0.8592], ["H", "8d", -0.051, 0.265, 0.2065], ["H", "8d", 0.1163, 0.4205, 0.0628], ["H", "8d", 0.1294, 0.3377, 0.3083], ["H", "8d", 0.108, 0.3803, 0.8438], ["H", "8d", 0.1424, 0.1211, 0.0768], ["H", "8d", 0.2253, 0.0861, 0.5239], ["H", "8d", 0.2581, 0.5217, 0.1849]], "relaxed_in": "r²SCAN", "before_relaxation": {"source": "a calculated one from the Materials Project", "space_group": "Ccc2", "cell": {"a": 8.482, "b": 8.815, "c": 11.643}, "sites": [["Li", "4a", 0, 0, 0], ["Sc", "4b", 0, 0.5, 0.2076], ["B", "8d", 0.0043, 0.2774, 0.3083], ["B", "8d", 0.2346, 0.4865, 0.0802], ["H", "8d", 0.0003, 0.1626, 0.8636], ["H", "8d", 0.0339, 0.2556, 0.2052], ["H", "8d", 0.1027, 0.4456, 0.0477], ["H", "8d", 0.1047, 0.3687, 0.3437], ["H", "8d", 0.1242, 0.3459, 0.8106], ["H", "8d", 0.1772, 0.1119, 0.0448], ["H", "8d", 0.2411, 0.1144, 0.5457], ["H", "8d", 0.2423, 0.4827, 0.1866]]}}, "values": {"formation_energy_eV_per_atom": -0.291, "energy_above_hull_meV_per_atom": 6, "cohesive_energy_eV_per_atom": 3.37, "band_gap_eV": 5.13, "gap_is_direct": false, "least_direct_gap_eV": 5.15, "density_g_per_cm3": 0.89, "volume_Å3_per_atom": 9.42, "magnetic_order": "none", "dimensions_of_bonding": 3, "is_polar": true, "nearest_neighbours_Å": {"B–H": 1.2, "Li–H": 1.92, "Sc–H": 2.08}, "neighbours": {"Li": "6 H (2 at 1.92, 2 at 2.01 and 2 at 2.06 Å)", "Sc": "10 H at 2.08 to 2.13 Å", "B1 and B2": "4 H at 1.20 to 1.24 Å", "H1, H6 and H7": "1 B at 1.20 to 1.22 Å and 1 Li at 1.92 to 2.06 Å", "H2, H3, H4, H5 and H8": "1 B at 1.23 to 1.24 Å and 1 Sc at 2.08 to 2.13 Å"}, "shortest_distances_of_other_pairs_Å": {"Sc–B": 2.26}, "lowest_mixture_of_other_formulas": [{"formula": "Sc(BH4)3", "space_group": "Fm-3c", "share_of_atoms": 0.727, "formation_energy_eV_per_atom": -0.268, "structure_is_from": "Alexandria"}, {"formula": "LiBH4", "space_group": "Pnma", "share_of_atoms": 0.273, "formation_energy_eV_per_atom": -0.373, "structure_is_from": "the Materials Project"}], "energy_above_that_mixture_meV_per_atom": 6}, "notes_on_the_results": {"notes": ["DFT reaches this structure both by itself and after a learned potential has taken the relaxation's first steps. No distortion of lower symmetry was looked for, except any that an order of spins or orbitals brings, so the crystal may be unstable against one.", "Through its 6 H, Li shares edges with 2 B, and corners with 2 B. Through its 10 H, Sc shares faces with 2 B, and edges with 2 B. Through its 4 H, B1 shares a face with 1 Sc, and a corner with 1 Li. Through its 4 H, B2 shares edges with 1 Li and 1 Sc.", "No moments survive from a start with parallel spins.", "The band gap is indirect, from the zone-boundary point k = (0.5, 0.5, 0) to a point near k = (0.17, 0.33, 0). At their nearest, the two edges' k-points lie 0.29 Å⁻¹ apart. The least direct gap lies at the zone-boundary point k = (0.5, 0.5, 0). Here k is in the reciprocal axes of the conventional cell."]}, "run_times": {"relaxation_and_ground_state": ["The learned potential PET-MAD, first guess at the structure, which DFT may not use (44 atoms): 35 s on 4 vCPUs (AMD EPYC).", "r²SCAN single point, 2 runs (44 atoms, 32 k-points, spin-polarised): 7 to 15 s each on 16 vCPUs.", "r²SCAN relaxation, 5 runs (44 atoms): from 6 s (16 k-points, 5 steps) to 18 s (100 k-points, 2 steps) on 16 vCPUs, summing to 50 s.", "r²SCAN single point with band energies, 2 runs (44 atoms, 32 k-points): 8 s (bands at 37 k-points) and 25 s (bands at 56 k-points) on 16 vCPUs.", "Together these used 30 vCPU-minutes."]}}